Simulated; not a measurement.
{"formula": "Zn(BF4)2", "space_group": "C2/c", "property": "dielectric response", "method": {"name": "r²SCAN perturbation theory for the field, and r²SCAN+rVV10 finite displacements for the vibrations, at 0 K", "program": "dft", "known_error": "In our tests against measurements, in r²SCAN, electronic permittivities of main-group and closed-shell compounds were typically 4% too high (65 crystals), and static ones under 20 were 4% off (85, mostly measured at room temperature)."}, "notes": ["The indices and the reflectance, at normal incidence, hold well below the gap and above the vibrations, and the polarisability is by Clausius and Mossotti's relation. A single permittivity is a mean over directions, and the single index and the reflectance follow from the mean electronic permittivity. The principal indices are listed lowest first, and the birefringence is their spread.", "Tensors have x along a and y in the plane of a and b, and a Born tensor is that of the atom at its site's listed position, with a row for each direction of the field. An element's sites are numbered in the structure's order.", "The listed frequencies are harmonic, at Γ and transverse, with each degenerate set given once. Stability away from Γ wasn't calculated.", "The remaining notes are on the crystal's structure and ground state.", "The gap of a halide in r²SCAN+rVV10 is typically 25 to 35% too narrow, by our tests."], "caution": "The crystal's structure or ground state is in some doubt; see the notes after the results.", "structure": {"cell": {"a": 12.189, "b": 6.234, "c": 8.811, "beta": 131.39}, "sites": [["Zn", "4e", 0, -0.0259, 0.25], ["B", "8f", 0.0929, 0.258, 0.537], ["F", "8f", 0.0534, 0.2255, 0.1468], ["F", "8f", 0.096, 0.2344, 0.7019], ["F", "8f", 0.1675, 0.0789, 0.5389], ["F", "8f", 0.1484, 0.4477, 0.5459]], "relaxed_in": "r²SCAN+rVV10", "starting_structure": "a calculated one from the Alexandria database"}, "values": {"static_permittivity": 3.81, "electronic_permittivity": 1.91, "ionic_permittivity": 1.91, "refractive_index": 1.38, "principal_refractive_indices": [1.357, 1.383, 1.401], "birefringence": 0.044, "reflectance_below_the_gap": 0.026, "electronic_polarisability_Å3_per_formula_unit": 6.95, "static_permittivity_tensor": [[4.22, 0, -0.29], [0, 3.2, 0], [-0.29, 0, 4.02]], "electronic_permittivity_tensor": [[1.9, 0, -0.06], [0, 1.91, 0], [-0.06, 0, 1.91]], "born_charges_e": [{"site": "Zn", "mean": 2.16, "tensor": [[2.16, 0, -0.29], [0, 2.13, 0], [-0.38, 0, 2.18]]}, {"site": "B", "mean": 2.29, "tensor": [[2.22, 0.06, -0.29], [0.18, 2.34, 0], [-0.15, 0.28, 2.31]]}, {"site": "F1", "mean": -0.83, "tensor": [[-0.72, -0.07, -0.09], [-0.04, -0.7, 0.17], [-0.16, 0.2, -1.09]]}, {"site": "F2", "mean": -0.92, "tensor": [[-1.1, -0.27, 0.53], [-0.32, -0.7, 0.18], [0.5, 0.11, -0.96]]}, {"site": "F3", "mean": -0.83, "tensor": [[-0.77, 0.28, 0], [0.25, -0.92, -0.1], [0.05, -0.23, -0.81]]}, {"site": "F4", "mean": -0.78, "tensor": [[-0.71, -0.27, 0], [-0.29, -1.09, -0.02], [-0.04, -0.1, -0.54]]}], "infrared_active_frequencies_cm-1": [61, 89, 106, 128, 144, 144, 165, 183, 212, 231, 245, 279, 337, 338, 441, 453, 489, 493, 497, 503, 570, 575, 752, 754, 931, 948, 950, 1032, 1250, 1250], "permittivity_that_each_adds": [0.41, 0.06, 0.08, 0.01, 0.05, 0.05, 0.0, 0.15, 0.01, 0.32, 0.04, 0.12, 0.0, 0.0, 0.05, 0.0, 0.0, 0.01, 0.0, 0.01, 0.01, 0.02, 0.01, 0.02, 0.14, 0.18, 0.03, 0.0, 0.08, 0.02], "other_optical_frequencies_cm-1": [54, 66, 74, 83, 84, 104, 110, 128, 142, 172, 177, 221, 222, 242, 297, 324, 327, 413, 427, 499, 501, 511, 513, 576, 588, 754, 762, 920, 935, 960, 973, 1244, 1262], "highest_polar_longitudinal_frequency_cm-1": 1334}, "ground_state": {"method": "r²SCAN+rVV10", "program": "dft", "energy_above_hull_meV_per_atom": 40, "magnetic_order": "none"}, "notes_on_the_results": {"notes": ["Of the 1.91 that the ions add to the mean permittivity, 0.41 comes from the vibration at 61 cm⁻¹ (kinetic energy 60% F and 31% Zn), 0.32 from that at 231 cm⁻¹ (55% F and 44% Zn) and 0.18 from that at 948 cm⁻¹ (80% B and 19% F). The polar vibrations' mean frequency, weighted by what each adds and taken over inverse squares, is 115 cm⁻¹.", "The lowest optical vibration's kinetic energy is 53% Zn and 44% F, and the highest one's 76% B and 24% F.", "The structure's symmetry forbids piezoelectricity.", "The remaining notes are on the crystal's structure and ground state.", "The crystal lies 40 meV per atom above another structure of this formula, one from our own calculations in space group P-3."]}, "run_times": {"this_property": ["r²SCAN+rVV10 finite-difference Γ-point phonons with their ground state (22 atoms, 45 k-points): 1.9 min on 16 vCPUs (AMD EPYC).", "r²SCAN DFPT permittivity and Born charges with their ground state (22 atoms, 45 k-points, further k-points of its own for the field's response): 13 s on 16 vCPUs (AMD EPYC).", "Together these used 35 vCPU-minutes."]}}